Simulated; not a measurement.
{"series": "H that leaves one passivated site, to end in a nearby bond (at H101, a dangling bond on Si, backed by two O and one Ge) in a stack of SiO₂ on Ge(001), by the charge", "what_changes": "the charge", "about": "These values are gathered from the members' own records, and the series may have further members that aren't given here. A pair of members is compared in the methods that have both. The methods disagree on it if two put it in opposite orders, each by more than any stated margin, and it's otherwise too close to tell if one is within that margin. Signs are counted likewise. A percentage is null where the mean size is within the margin. Agreement between methods doesn't show that they're right.", "quantities": [{"quantity": "the reverse barrier, in eV", "methods_and_checks": [{"for": ["no added charge"], "about": "Plane-wave PAW DFT, with waves that fade out about a cutoff of 510 eV and end at 561, the one k-point (¼, ¼, ¼) and 0.01 eV of Gaussian smearing. A learned potential proposed each route, and r²SCAN and HSE06 each relaxed its ends and its elastic band, unless a member's note says otherwise. The other hybrids are single points on HSE06's path, and the other functionals on r²SCAN's. Each member has its own lowest route, so the partner atoms can differ, as well as what the series changes. A route has a start and an end. Each is this route's own local minimum, with the reactants or the products side by side, and their lowest form can lie well under it. Against 10 measured activation energies of H₂'s reaction with dangling bonds and of the H's loss, with zero-point terms, HSE06 was 0.35 eV off on average (16% of their size). That missed our marks, but beat predicting no change between like cases. The others' mean misses were: HISS 0.36 eV (17%), r²SCAN 0.39 eV (18%). At the Si and Ge of a channel, its barriers counted from H₂ in the gas were on average 0.33 eV too low (21%), and its energies to free an H atom 0.48 eV too high (18%). Some of the measured barriers count from H₂ dissolved in the oxide, which could move that first error by 0.1 eV (6%) either way. Those are all in Si, SiGe, SiC or SiO₂, and no other material's, passivant's or step's energy was checked."}, {"for": ["+1"], "about": "Plane-wave PAW DFT, with waves that fade out about a cutoff of 510 eV and end at 561, the one k-point (¼, ¼, ¼) and 0.01 eV of Gaussian smearing. A learned potential proposed each route, and r²SCAN and HSE06 each relaxed its ends and its elastic band, unless a member's note says otherwise. The other hybrids are single points on HSE06's path, and the other functionals on r²SCAN's. Each member has its own lowest route, so the partner atoms can differ, as well as what the series changes. A route has a start and an end. Each is this route's own local minimum, with the reactants or the products side by side, and their lowest form can lie well under it. Against 10 measured activation energies of H₂'s reaction with dangling bonds and of the H's loss, with zero-point terms, HSE06 was 0.35 eV off on average (16% of their size). That missed our marks, but beat predicting no change between like cases. The others' mean misses were: HISS 0.36 eV (17%), r²SCAN 0.39 eV (18%). At the Si and Ge of a channel, its barriers counted from H₂ in the gas were on average 0.33 eV too low (21%), and its energies to free an H atom 0.48 eV too high (18%). Some of the measured barriers count from H₂ dissolved in the oxide, which could move that first error by 0.1 eV (6%) either way. Those are all in Si, SiGe, SiC or SiO₂, and no other material's, passivant's or step's energy was checked. "}], "members": [{"member": "no added charge", "note": "It breaks Ge8–Ge11 and Si100–H202. It forms Ge8–H202 and Ge11–H202. ", "HSE06": 0.96, "HISS": 1.07, "r²SCAN": 0.94, "RPBE": 0.91}, {"member": "+1", "note": "It breaks Ge8–Ge11 and Si100–H202. It forms Ge8–H202 and Ge11–H202. In HSE06 the path from the end has to climb at least 0.85 eV out of a well past the top, which is more than its barrier. So no rate is given that way. In HSE06 the path passes a well of at least 0.85 eV, so it is more than one step, and only one of its tops was climbed. In r²SCAN the path from the end has to climb at least 0.84 eV out of a well past the top, which is more than its barrier. So no rate is given that way. In r²SCAN the path passes a well of at least 0.84 eV, so it is more than one step, and only one of its tops was climbed.", "HSE06": 0.29, "HISS": 0.34, "r²SCAN": 0.26}], "agreement": {"margin": 0.05, "all methods": {"on_each_member's_sign": {"agree": 2, "disagree": 0}, "on_each_pair's_order": {"agree": 1, "disagree": 0}}, "HISS against HSE06": {"on_each_member's_sign": {"agree": 2, "disagree": 0}, "on_each_pair's_order": {"agree": 1, "disagree": 0}, "mean_difference": 0.08, "mean_absolute_difference_as_percent_of_the_mean_size": 12.8, "mean_absolute_difference_in_changes_between_members_as_percent_of_their_mean_size": 9.0}, "r²SCAN against HSE06": {"on_each_member's_sign": {"agree": 2, "disagree": 0}, "on_each_pair's_order": {"agree": 1, "disagree": 0}, "mean_difference": -0.025, "mean_absolute_difference_as_percent_of_the_mean_size": 4.0, "mean_absolute_difference_in_changes_between_members_as_percent_of_their_mean_size": 1.5}}}, {"quantity": "the top's height over the separated reactants, with the site neutral, any molecule in the gas and any carrier at the band edge of Ge, in eV", "methods_and_checks": [{"for": ["no added charge"], "about": "Plane-wave PAW DFT, with waves that fade out about a cutoff of 510 eV and end at 561, the one k-point (¼, ¼, ¼) and 0.01 eV of Gaussian smearing. A learned potential proposed each route, and r²SCAN and HSE06 each relaxed its ends and its elastic band, unless a member's note says otherwise. The other hybrids are single points on HSE06's path, and the other functionals on r²SCAN's. Each member has its own lowest route, so the partner atoms can differ, as well as what the series changes. A route has a start and an end. Each is this route's own local minimum, with the reactants or the products side by side, and their lowest form can lie well under it. Against 10 measured activation energies of H₂'s reaction with dangling bonds and of the H's loss, with zero-point terms, HSE06 was 0.35 eV off on average (16% of their size). That missed our marks, but beat predicting no change between like cases. The others' mean misses were: HISS 0.36 eV (17%), r²SCAN 0.39 eV (18%). At the Si and Ge of a channel, its barriers counted from H₂ in the gas were on average 0.33 eV too low (21%), and its energies to free an H atom 0.48 eV too high (18%). Some of the measured barriers count from H₂ dissolved in the oxide, which could move that first error by 0.1 eV (6%) either way. Those are all in Si, SiGe, SiC or SiO₂, and no other material's, passivant's or step's energy was checked."}, {"for": ["+1"], "about": "Plane-wave PAW DFT, with waves that fade out about a cutoff of 510 eV and end at 561, the one k-point (¼, ¼, ¼) and 0.01 eV of Gaussian smearing. A learned potential proposed each route, and r²SCAN and HSE06 each relaxed its ends and its elastic band, unless a member's note says otherwise. The other hybrids are single points on HSE06's path, and the other functionals on r²SCAN's. Each member has its own lowest route, so the partner atoms can differ, as well as what the series changes. A route has a start and an end. Each is this route's own local minimum, with the reactants or the products side by side, and their lowest form can lie well under it. Against 10 measured activation energies of H₂'s reaction with dangling bonds and of the H's loss, with zero-point terms, HSE06 was 0.35 eV off on average (16% of their size). That missed our marks, but beat predicting no change between like cases. The others' mean misses were: HISS 0.36 eV (17%), r²SCAN 0.39 eV (18%). At the Si and Ge of a channel, its barriers counted from H₂ in the gas were on average 0.33 eV too low (21%), and its energies to free an H atom 0.48 eV too high (18%). Some of the measured barriers count from H₂ dissolved in the oxide, which could move that first error by 0.1 eV (6%) either way. Those are all in Si, SiGe, SiC or SiO₂, and no other material's, passivant's or step's energy was checked. "}], "members": [{"member": "no added charge", "note": "It breaks Ge8–Ge11 and Si100–H202. It forms Ge8–H202 and Ge11–H202. "}, {"member": "+1", "note": "It breaks Ge8–Ge11 and Si100–H202. It forms Ge8–H202 and Ge11–H202. In HSE06 the path from the end has to climb at least 0.85 eV out of a well past the top, which is more than its barrier. So no rate is given that way. In HSE06 the path passes a well of at least 0.85 eV, so it is more than one step, and only one of its tops was climbed. In r²SCAN the path from the end has to climb at least 0.84 eV out of a well past the top, which is more than its barrier. So no rate is given that way. In r²SCAN the path passes a well of at least 0.84 eV, so it is more than one step, and only one of its tops was climbed.", "HSE06": 2.54, "HISS": 2.56, "r²SCAN": 2.57}]}]}